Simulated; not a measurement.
{"material": "amorphous SiO₂/largely crystalline HfO₂ with an oxide layer of Rb, at 10.9×10¹⁴ cations/cm²", "family": "thinner and thicker dipole layers between amorphous silica and largely crystalline hafnia", "design": {"dopant": "Rb", "codopant": null, "share": 50, "cations": 12}, "added_cations_1e14_per_cm2": {"Rb": 10.88}, "method": "Learned potentials made this structure. NEP89 quenched the two films, and PET-MAD relaxed them, and then, with every mass set to 25 u, melted the middle of the stack at 5000 K, held it at 3200 K for 4.5 ps, cooled it to 1400 K in 9 ps and then to 100 K, and relaxed it. r²SCAN at 500 eV (PAW, Γ point, dipole correction) then relaxed it for up to 12 steps, towards 0.12 eV/Å. Atoms tagged 0 stayed where the potentials put them, and those tagged 2 moved as one body. The undoped stacks' and crystalline oxides' values were calculated beforehand in the DFT code, with the same PAW files. A threshold shift is the vacuum step of a blank, which is the same stack with a layer of HfO₂, less this stack's. The blank's layer has as many cations as this one. What HSE06 adds to the blank is taken from a blank with eight. No cell was tested for whether bonds still join the silica to the hafnia.", "check_against_measurements": "At this dose the method failed its check. With La, Al and Y, mean shifts from the blank were 0.37 V off, where predicting no shift gives 0.29, though the three came out in the measured order. From the stack with no layer, which wasn't the check's zero, they were 0.20 V off. The measured values were interpolated or scaled from other doses, and the other elements and quantities are unchecked at this one. No measured shift was compared for Rb.", "limits": "There is no silicon channel, gate metal or fixed charge, and the layer was put at the interface by hand. The potentials have no explicit long-range electrostatics. PET-MAD's energies favour large dipoles more than r²SCAN's do, so it probably exaggerates differences between layers. The slab's free faces can set its gap. The melt's height is fixed by an assumed volume for each oxide, which the added thickness mostly repeats.", "note": "This is one small glass. Its step scatters from glass to glass by 0.6 to 1.2 V, depending on the layer, so only the mean of many is a prediction. A state's shares are as the DFT code divides it among the atoms, and another division would give other shares.", "zero_of_the_shifts": "The blank only adds HfO₂ to HfO₂, which should shift nothing, yet its vacuum step lies 0.41 ± 0.05 V from that of the stack with no layer, for an unknown cause. So the zero of these shifts is unsure by about that much, and those from the blank were mostly more negative than the measured ones.", "threshold_shift_of_all_cells_V": {"mean": -2.973, "standard_error": 0.124, "cells": 98, "mean_from_the_stack_with_no_layer": -2.576}, "r2SCAN": {"vacuum_step_hafnia_less_silica_eV": 2.029, "slab_gap_eV": 2.175, "highest_filled_state_shares": {"Si": 0.01, "O": 0.94, "Hf": 0.01, "Rb": 0.04}, "lowest_empty_state_shares": {"Si": 0.29, "O": 0.68, "Hf": 0.0, "Rb": 0.03}, "threshold_shift_V": -3.458, "largest_force_left_eV_per_angstrom": 0.23, "dopants": {"Rb": {"effective_coordination_number": 5.02, "oxygen_bond_angstrom": 2.89, "share_of_its_oxygens_on_Si": 0.64, "share_of_its_oxygens_on_Hf": 0.36}}, "Si_O_Si_bridges": 44, "oxygens_on_one_Si": 8, "O_O_bonds": 0}, "structure_from_the_learned_potentials": {"cell_angstrom": [10.5, 10.5, 31.0], "elements": "Si Si O O O Si O Si Si O O Si O O Si O O O O O O Si O O Si Si Si Si O O O Si O O O O Si O Si O O O O O Si O O O Si O O Si O Si O O Si O O O Si O Si O O O O O Si O Si O O O O Hf O Hf O Hf O O Hf O Hf Hf O O Hf O O O Hf O Hf O Hf O O O Hf O Hf O Hf Hf O Hf O O O O O O O O O O O O Hf O O O O Hf Hf O O Hf O O O Hf Hf Hf O Hf O O Hf O O O O Rb O Rb O Rb Rb O Rb Rb Rb Rb Rb Rb O Rb O Rb", "tags": "011011000100011110110110101111011001110111111100100100111010000011000100212111112222122221121212211111221112212111212121221212121222212221112211111111111111111111", "positions_angstrom": [[5.265, 9.789, 6.333], [7.576, 5.76, 9.411], [9.079, 8.508, 12.442], [4.364, 3.748, 6.738], [8.715, 5.298, 10.461], [5.42, 6.898, 13.759], [2.082, 4.79, 7.389], [4.171, 7.804, 8.347], [0.012, 1.104, 7.06], [0.672, 2.915, 13.898], [4.382, 6.175, 8.066], [0.307, 8.926, 6.069], [2.952, 1.602, 7.543], [6.103, 9.8, 16.176], [10.092, 8.138, 11.253], [6.961, 7.469, 13.684], [5.05, 6.445, 12.18], [5.263, 8.869, 7.711], [10.497, 3.777, 11.524], [0.944, 1.222, 11.917], [6.665, 4.502, 8.859], [1.852, 10.443, 11.453], [1.931, 2.967, 9.332], [0.81, 10.486, 6.172], [1.025, 2.81, 12.377], [8.231, 9.89, 6.306], [8.269, 8.475, 13.912], [4.52, 9.505, 12.953], [7.713, 10.001, 14.054], [9.993, 2.631, 16.257], [0.596, 0.721, 8.558], [5.354, 7.49, 10.982], [6.736, 1.73, 15.178], [3.448, 6.298, 5.698], [4.139, 8.991, 5.407], [5.482, 8.988, 11.694], [0.764, 3.383, 15.606], [6.451, 2.841, 11.059], [2.056, 1.378, 8.876], [0.88, 9.162, 11.278], [9.304, 8.405, 9.856], [5.202, 5.804, 14.854], [6.606, 6.929, 10.115], [2.556, 3.267, 11.918], [10.43, 5.102, 10.473], [1.734, 5.258, 10.316], [1.498, 8.148, 5.278], [10.365, 4.466, 8.865], [6.438, 0.19, 14.914], [6.758, 9.815, 5.647], [2.825, 8.132, 7.488], [5.766, 3.488, 9.822], [8.307, 6.558, 8.158], [2.994, 7.885, 5.881], [4.134, 7.864, 9.945], [2.63, 0.478, 10.078], [2.762, 4.09, 10.542], [8.932, 0.849, 6.697], [9.221, 7.887, 15.017], [9.318, 9.075, 5.38], [3.603, 5.219, 6.958], [0.397, 2.699, 6.95], [4.455, 2.186, 7.345], [5.073, 0.924, 6.508], [4.281, 4.229, 10.124], [0.069, 6.593, 11.34], [5.297, 2.321, 8.744], [10.45, 8.149, 7.487], [1.056, 3.74, 8.059], [3.042, 10.003, 12.454], [9.045, 8.014, 8.317], [8.076, 9.159, 7.739], [2.113, 5.777, 25.662], [7.549, 4.689, 20.015], [9.108, 5.777, 25.659], [9.063, 8.592, 20.565], [0.208, 9.899, 20.007], [3.966, 5.941, 21.475], [5.614, 9.944, 22.075], [7.285, 0.833, 21.526], [9.101, 2.968, 25.718], [2.107, 0.527, 25.668], [0.359, 1.819, 25.296], [0.363, 0.565, 23.713], [9.168, 3.348, 20.522], [9.115, 9.656, 24.199], [9.113, 0.528, 25.67], [0.358, 3.292, 23.91], [3.86, 7.067, 25.295], [5.522, 3.438, 18.166], [7.584, 2.169, 19.909], [5.61, 8.217, 25.722], [7.378, 6.011, 21.597], [5.606, 0.527, 25.655], [1.95, 8.618, 19.95], [7.368, 0.56, 23.712], [2.111, 4.405, 24.191], [2.035, 1.956, 22.051], [2.038, 8.37, 18.091], [3.904, 9.627, 20.102], [5.817, 3.475, 20.023], [4.484, 7.025, 19.81], [9.106, 4.402, 24.193], [7.346, 5.813, 23.713], [0.422, 6.051, 21.549], [3.728, 0.678, 21.464], [0.304, 2.135, 20.04], [5.603, 4.407, 24.195], [2.113, 2.969, 25.719], [9.108, 7.163, 21.976], [2.11, 8.219, 25.721], [9.081, 1.913, 21.934], [2.026, 9.91, 21.96], [7.404, 7.427, 20.023], [7.365, 8.538, 23.91], [9.124, 4.652, 22.074], [5.606, 5.775, 25.673], [9.108, 9.909, 22.083], [3.848, 0.558, 23.707], [0.613, 4.997, 15.525], [5.611, 9.648, 24.192], [5.603, 2.967, 25.719], [2.226, 7.09, 21.348], [3.861, 8.534, 23.902], [7.355, 9.898, 20.087], [3.855, 1.818, 25.289], [2.049, 3.262, 20.556], [3.857, 3.281, 23.894], [5.485, 1.851, 21.315], [7.36, 7.066, 25.297], [0.363, 8.538, 23.9], [0.365, 5.814, 23.708], [7.353, 3.287, 23.9], [0.35, 0.734, 21.602], [0.363, 7.071, 25.291], [2.112, 9.655, 24.193], [3.864, 5.81, 23.711], [5.646, 8.53, 20.549], [3.164, 1.742, 19.814], [2.086, 4.688, 22.091], [7.356, 1.821, 25.291], [9.115, 8.217, 25.722], [5.707, 4.672, 21.952], [5.674, 7.212, 22.032], [5.207, 0.211, 13.734], [8.213, 0.71, 17.554], [2.207, 2.869, 16.117], [1.576, 7.315, 14.404], [4.362, 8.196, 13.915], [9.039, 5.344, 13.627], [10.277, 6.759, 17.394], [0.383, 4.625, 20.091], [6.921, 0.214, 9.97], [1.126, 0.783, 17.627], [4.402, 3.136, 14.235], [4.372, 1.086, 17.439], [7.556, 3.947, 16.575], [3.276, 5.082, 17.474], [3.795, 4.357, 20.181], [8.369, 1.964, 12.959], [0.119, 7.394, 19.992], [5.836, 7.394, 17.181]]}, "structure_after_r2SCAN": {"cell_angstrom": [10.5, 10.5, 31.0], "elements": "Si Si O O O Si O Si Si O O Si O O Si O O O O O O Si O O Si Si Si Si O O O Si O O O O Si O Si O O O O O Si O O O Si O O Si O Si O O Si O O O Si O Si O O O O O Si O Si O O O O Hf O Hf O Hf O O Hf O Hf Hf O O Hf O O O Hf O Hf O Hf O O O Hf O Hf O Hf Hf O Hf O O O O O O O O O O O O Hf O O O O Hf Hf O O Hf O O O Hf Hf Hf O Hf O O Hf O O O O Rb O Rb O Rb Rb O Rb Rb Rb Rb Rb Rb O Rb O Rb", "tags": "011011000100011110110110101111011001110111111100100100111010000011000100212111112222122221121212211111221112212111212121221212121222212221112211111111111111111111", "positions_angstrom": [[5.265, 9.789, 6.333], [7.571, 5.763, 9.415], [9.13, 8.558, 12.446], [4.364, 3.748, 6.738], [8.714, 5.298, 10.451], [5.47, 6.962, 13.751], [2.082, 4.79, 7.389], [4.171, 7.804, 8.347], [0.012, 1.104, 7.06], [0.805, 3.025, 13.869], [4.382, 6.175, 8.066], [0.307, 8.926, 6.069], [2.952, 1.602, 7.543], [6.064, 9.878, 16.038], [10.102, 8.171, 11.235], [6.983, 7.587, 13.6], [5.076, 6.472, 12.185], [5.263, 8.869, 7.711], [10.525, 3.793, 11.495], [0.968, 1.259, 11.918], [6.665, 4.502, 8.859], [1.85, 10.464, 11.442], [1.926, 2.966, 9.311], [0.81, 10.486, 6.172], [1.074, 2.857, 12.347], [8.231, 9.89, 6.306], [8.248, 8.623, 13.887], [4.51, 9.53, 12.918], [7.67, 10.158, 13.889], [9.848, 3.426, 15.998], [0.596, 0.721, 8.558], [5.352, 7.503, 10.977], [6.66, 1.838, 15.107], [3.448, 6.298, 5.698], [4.139, 8.991, 5.407], [5.454, 9.018, 11.644], [0.851, 3.765, 15.485], [6.462, 2.881, 11.064], [2.056, 1.378, 8.876], [0.863, 9.217, 11.198], [9.284, 8.434, 9.848], [5.342, 5.874, 14.862], [6.598, 6.94, 10.095], [2.6, 3.285, 11.868], [10.433, 5.12, 10.46], [1.746, 5.278, 10.272], [1.498, 8.148, 5.278], [10.365, 4.466, 8.865], [6.385, 0.303, 14.804], [6.758, 9.815, 5.647], [2.825, 8.132, 7.488], [5.77, 3.488, 9.815], [8.307, 6.558, 8.158], [2.994, 7.885, 5.881], [4.118, 7.842, 9.939], [2.639, 0.49, 10.072], [2.784, 4.129, 10.517], [8.932, 0.849, 6.697], [9.144, 8.12, 15.074], [9.318, 9.075, 5.38], [3.603, 5.219, 6.958], [0.397, 2.699, 6.95], [4.455, 2.186, 7.345], [5.073, 0.924, 6.508], [4.286, 4.25, 10.065], [0.072, 6.629, 11.254], [5.297, 2.321, 8.744], [10.45, 8.149, 7.487], [1.056, 3.74, 8.059], [3.008, 9.984, 12.448], [9.045, 8.014, 8.317], [8.076, 9.159, 7.739], [1.717, 6.095, 25.442], [7.162, 4.986, 19.77], [8.713, 6.095, 25.439], [8.674, 8.887, 20.366], [-0.208, 10.219, 19.784], [3.582, 6.238, 21.248], [5.217, 10.258, 21.854], [6.896, 1.123, 21.336], [8.706, 3.286, 25.498], [1.712, 0.845, 25.448], [-0.036, 2.137, 25.076], [-0.032, 0.883, 23.492], [8.776, 3.651, 20.335], [8.72, 9.974, 23.979], [8.718, 0.846, 25.45], [-0.037, 3.609, 23.69], [3.465, 7.385, 25.074], [5.17, 3.601, 17.96], [7.206, 2.456, 19.722], [5.214, 8.535, 25.501], [6.988, 6.309, 21.385], [5.21, 0.844, 25.435], [1.533, 8.95, 19.747], [6.973, 0.878, 23.492], [1.716, 4.722, 23.971], [1.646, 2.265, 21.834], [1.646, 8.766, 17.858], [3.51, 9.907, 19.9], [5.43, 3.747, 19.831], [4.153, 7.284, 19.565], [8.71, 4.72, 23.972], [6.951, 6.131, 23.492], [0.043, 6.358, 21.34], [3.335, 0.972, 21.262], [-0.094, 2.444, 19.822], [5.208, 4.725, 23.975], [1.717, 3.287, 25.499], [8.725, 7.478, 21.764], [1.715, 8.537, 25.5], [8.695, 2.235, 21.74], [1.616, 10.212, 21.71], [7.026, 7.719, 19.819], [6.969, 8.855, 23.689], [8.73, 4.979, 21.847], [5.21, 6.093, 25.453], [8.705, 10.233, 21.855], [3.453, 0.876, 23.487], [1.083, 5.354, 15.244], [5.216, 9.966, 23.971], [5.208, 3.285, 25.499], [1.853, 7.399, 21.091], [3.466, 8.852, 23.682], [6.945, 10.192, 19.875], [3.46, 2.136, 25.068], [1.666, 3.557, 20.339], [3.462, 3.599, 23.674], [5.091, 2.149, 21.104], [6.964, 7.384, 25.076], [-0.032, 8.855, 23.679], [-0.031, 6.132, 23.487], [6.958, 3.605, 23.68], [-0.051, 1.049, 21.395], [-0.032, 7.389, 25.07], [1.717, 9.973, 23.973], [3.469, 6.128, 23.49], [5.251, 8.824, 20.348], [2.764, 2.015, 19.603], [1.698, 5.006, 21.853], [6.96, 2.139, 25.07], [8.72, 8.535, 25.502], [5.33, 4.974, 21.711], [5.272, 7.515, 21.821], [5.158, 0.301, 13.626], [7.9, 0.933, 17.581], [2.097, 3.02, 16.17], [1.598, 8.116, 15.17], [4.396, 8.243, 13.902], [9.326, 5.609, 13.765], [10.082, 6.464, 17.418], [-0.01, 4.94, 19.864], [7.233, 0.288, 10.421], [0.734, 1.122, 17.497], [4.266, 3.295, 14.382], [4.093, 1.131, 17.408], [7.206, 4.172, 16.476], [3.225, 5.421, 17.292], [3.421, 4.639, 19.956], [8.439, 2.344, 13.247], [-0.265, 7.702, 19.77], [5.997, 7.493, 17.196]]}, "run_times": ["melt and quench of 2 cells with the learned potential PET-MAD, 64 runs (162 atoms): 3,650 to 7,437 s each on 4 vCPUs (AMD EPYC).", "r²SCAN relaxation, 106 runs (162 atoms): 187 to 972 s each on 16 vCPUs (AMD EPYC, Intel Xeon).", "HSE06 single point, 4 runs (162 atoms): 448 to 1,031 s each on 16 vCPUs (AMD EPYC, Intel Xeon).", "r²SCAN relaxation (162 atoms): 435 s on 16 vCPUs (AMD EPYC)."]}